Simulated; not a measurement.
{"formula": "La4Cu3Sb8", "space_group": "I-42m", "property": "Bader charges", "method": {"name": "r²SCAN+rVV10, with Bader's analysis of the density", "program": "our DFT code", "known_error": "In our tests on over 100 crystals, our DFT code's and VASP's mean charges of an element differed by 0.01 e in the median, and by about 0.3 e at most, in perchlorates, where our DFT code's match a calculation with all the electrons."}, "notes": ["Sites are numbered by element in the order of the structure's list, and are given only where an element's atoms differ by 0.05 e or more.", "A Bader charge is not an oxidation state: in a salt it's usually smaller, and in an alloy it also counts how the atoms share the space.", "Our own script averages the atoms' charges, and gives any maximum of the density on a bond between two like atoms of a non-metal or metalloid to those atoms.", "Electrons between the atoms, as in an electride, count as an atom's unless the density has a maximum there.", "The values leave out spin–orbit coupling."], "values": {"mean_charges_e": {"La": 1.51, "Cu": -0.18, "Sb": -0.69}, "charges_of_unlike_sites_e": {"Cu1": -0.13, "Cu2": -0.21, "Sb1": -0.57, "Sb2": -0.57, "Sb3": -0.81}, "mean_basin_volumes_Å3": {"La": 22.6, "Cu": 15.0, "Sb": 32.0}}, "structure": {"cell": {"a": 6.253, "c": 20.037}, "sites": [["La", "8i", 0.2491, 0.2491, 0.1205], ["Cu", "2a", 0, 0, 0], ["Cu", "4c", 0, 0.5, 0], ["Sb", "4d", 0, 0.5, 0.25], ["Sb", "4e", 0, 0, 0.2499], ["Sb", "8i", 0.2469, 0.2469, 0.4318]], "relaxed_in": "r²SCAN+rVV10", "starting_structure": "a calculated one from the Materials Project"}, "ground_state": {"method": "r²SCAN+rVV10", "program": "our DFT code", "energy_above_hull_meV_per_atom": 0, "magnetic_order": "none"}, "run_times": {"this_property": ["Our DFT code, r²SCAN+rVV10 single point with Bader charges (15 atoms, 243 k-points): 32 s on 16 vCPUs (AMD EPYC)."]}}